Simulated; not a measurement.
{"formula": "NaPrCr2O8", "space_group": "I-4m2", "property": "effective masses", "method": {"name": "r²SCAN without spin–orbit coupling or phonons, as the bare bands' conductivity masses, averaged over each edge's carriers at 300 K", "program": "Our DFT code and BoltzTraP2 26.3.1"}, "notes": ["A carrier's mass is the harmonic mean over directions.", "The distance to the next band is the least at one k-point, among the states within 0.1 eV of the edge.", "Real 4f levels, which are left out, can lie within the gap, and then take the place of a band edge.", "The remaining notes are on the crystal's structure and ground state.", "Pr is calculated as trivalent, with its 4f electrons held in the core, so their moment and levels are left out. Its PAW file is pslibrary's, regenerated with an added f projector that was set by agreement with VASP.", "Pr's filled 4f level can really lie above the anions' bands, and narrow the gap greatly.", "The gap in r²SCAN is usually too narrow, unless a real 4f level lies inside it."], "caution": "Some of these results are doubtful; see the notes after them.", "values": {"electron_mass_mₑ": 1.3, "electron_masses_by_direction_mₑ": {"in the ab plane": 1.2, "along c": 1.3}, "electron_density_of_states_mass_mₑ": 1.2, "effective_density_of_conduction_states_at_300_K_per_cm3": 3.3e+19, "conduction_bottom_at": "Γ", "distance_to_the_next_conduction_band_eV": 0.41, "hole_mass_mₑ": 5.4, "hole_masses_by_direction_mₑ": {"in the ab plane": 4.4, "along c": 10}, "hole_density_of_states_mass_mₑ": 6.7, "effective_density_of_valence_states_at_300_K_per_cm3": 4.3e+20, "valence_top_at": "Γ", "distance_to_the_next_valence_band_eV": 0.03}, "structure": {"cell": {"a": 7.336, "c": 6.363}, "sites": [["Na", "2a", 0, 0, 0], ["Pr", "2c", 0, 0.5, 0.25], ["Cr", "2b", 0, 0, 0.5], ["Cr", "2d", 0, 0.5, 0.75], ["O", "8i", 0.1796, 0, 0.6527], ["O", "8i", 0.3243, 0, 0.0902]], "relaxed_in": "r²SCAN", "starting_structure": "a calculated one from the Alexandria database"}, "ground_state": {"method": "r²SCAN", "program": "our DFT code", "energy_above_hull_meV_per_atom": 0, "magnetic_order_without_4f_moments": "none"}, "notes_on_the_results": {"on_the_method": {"known_error": "We have no test on bands as narrow as its holes', whose masses depend strongly on the functional, and whose real carriers often hop as small polarons."}}, "run_times": {"this_property": ["Our DFT code, r²SCAN single point with band energies, 2 runs (12 atoms, 45 k-points): 11 s (bands at 63 k-points) and 12 s (bands at 40 k-points) on 4 vCPUs (Intel Xeon).", "Our DFT code, r²SCAN single point with band energies, 3 runs (12 atoms, 45 k-points): from 12 s (bands at 202 k-points) to 23 s (bands at 320 k-points) on 16 vCPUs (Intel Xeon), summing to 54 s.", "BoltzTraP2, band interpolation and Boltzmann transport (12 atoms, 7 bands, 281 irreducible k-points): 6 s on 4 vCPUs (AMD EPYC).", "Together these used 16 vCPU-minutes."]}}